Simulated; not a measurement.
{"material": "amorphous Zr₂Al₂O₇", "defect": "interstitial Li", "method": "These results are calculated by density functional theory, in the hybrid HSE06 unless a key names another functional. The film is modelled by 6 periodic cells, with no surface, which were chosen from 8 for a low energy and a wide gap. First the learned potential PET-MAD-S 1.6 quenched them from the melt at about 60 K/ps, with springs to keep hot anions from pairing. r²SCAN then aged each by keeping whichever of over 100 local disturbances lowered it, and r²SCAN+rVV10 relaxed it to zero stress. Plain r²SCAN then relaxed its atoms once more. Each site is a random hollow of a cell. The film only relaxes about the defect, and isn't melted or annealed with it, so an impurity that was there during growth may be bonded otherwise. The search can move the defect by a bond or more, and to another place at each charge. Our plane-wave PAW DFT code relaxed each charge at fixed volume and spin, first in r²SCAN (500 eV) from distorted starts and from the neighbouring charges' structures, and then in HSE06 (450 eV) from the best of those, at Γ. Spin–orbit coupling and zero-point motion are left out. Charged cells have Kumagai and Oba's correction, and vertical levels that of Gake et al., both in our own code, with the film's dielectric constants from perturbation theory in r²SCAN, at Γ in one to three of its cells.", "known_error": "In our tests, mostly on vacancies, H and main-group guests in oxides and nitrides, a site's thermodynamic level in HSE06 moved by 0.05 eV in VASP at the same structures (root mean square), by 0.2 in a cell four times as large, and by 0.2 with 60% more starts, which moved a mean of six sites by 0.1. Most hardly moved, and a few by 1 eV or more. Those starts moved HSE06's vertical levels by 0.4 eV, and formation energies in both HSE06 and r²SCAN by 0.2, apart from two sites in Si₃N₄. Where we compared them, HSE06's gaps of such cells lay from about 1.5 eV under measured ones (SiO₂ and AlN) to about 1 over (Nb₂O₅), so whether a level near an edge is in a real film's gap isn't settled.", "check_against_measurements": "In HSE06, eleven vertical levels in amorphous oxides were 0.9 eV from measured absorption, photoemission and detrapping energies (root mean square), which misses our bar of 0.6, though an absorption also has the attraction that these leave out. The error in a change was 1.2 eV, against 2.1 for predicting none. HSE06's thermodynamic levels in two silicate glasses failed against redox potentials in melts: under 80% of pairs were in order, and changes were worse than predicting none. A melt compensates each charge and these cells don't, and the errors follow the defect's charge, by about 1 eV for each unit.", "definitions": "A level is the Fermi level at which two relaxed charges are equal in energy, whatever barrier lies between them. A vertical level keeps the atoms of its first charge, and has no attraction between electron and hole. Each method's edges are its own highest filled and lowest empty levels of the same cell with nothing added. They can be tail states, and they and the film's own traps can lie on the miscoordinated atoms that a fast quench leaves. U is the level at which a charge gains an electron less that at which it loses one. It is given only at sites where every carrier is on or beside the defect, and the spin on the Li changes in both steps with no bond between anions made or broken, so its mean needn't be the difference of the mean levels. A carrier counts as spread if under about half of it lies in a sphere of 15 atoms' volume. So small a cell can't hold a shallow, hydrogen-like state. A state with no unpaired electron is spin-restricted. Each method has its own state of each charge, which is the lowest that it found, except that one with a spread carrier has to be 0.7 eV lower to count, and one with a carrier trapped elsewhere 0.5 eV. Charges that weren't tried can be lower, as the film itself can trap further carriers. A bond is any contact within 0.45 Å of the covalent radii's sum that no third atom bridges at over 80°. Formation energies have the Fermi level at the method's own valence edge, and exchange atoms with bcc Li. They leave out what the glass itself gained, where undoing the defect shows a gain. If the Li held all the change, its formal valence would be the charge. An atom's spin or share is that in its Voronoi cell.", "charges_tried": ["+1", "0"], "site": "2 of 6", "place_angstrom": [8.06, 3.52, 6.4], "the_host_cells_atoms_by_number_of_bonds_in_r2scan": {"Al": {"4": 7, "5": 10, "6": 3}, "O": {"2": 1, "3": 44, "4": 24, "5": 1}, "Zr": {"5": 1, "6": 4, "7": 10, "8": 5}}, "structure_before_relaxing_made_from_the_r2scan_host": {"lattice_angstrom": [[10.906, -0.056, -0.169], [-0.057, 10.584, 0.031], [-0.17, 0.031, 10.558]], "positions_angstrom": {"Al1": [3.55, 3.93, 9.39], "Al2": [6.1, 5.06, 1.66], "Al3": [6.37, 8.73, 8.16], "Al4": [2.34, 6.41, 5.36], "Al5": [7.37, 2.56, -0.12], "Al6": [3.26, 8.27, 7.89], "Al7": [9.19, 10.02, 7.3], "Al8": [7.34, 7.09, 10.39], "Al9": [6.21, 3.18, 7.43], "Al10": [3.85, 9.82, 2.45], "Al11": [1.69, 1.82, 9.35], "Al12": [5.55, 7.2, 3.31], "Al13": [10.15, 10.46, 10.35], "Al14": [8.52, 5.2, 7.94], "Al15": [10.39, 1.71, 5.35], "Al16": [9.75, 10.48, 2.83], "Al17": [2.32, 9.44, 0.17], "Al18": [3.51, 9.02, 5.2], "Al19": [0.51, 7.87, 9.12], "Al20": [1.7, 11.08, 6.83], "O21": [8.63, 7.05, 11.61], "O22": [9.28, 9.27, 5.56], "O23": [7.06, 4.76, 7.01], "O24": [3.32, 0.02, 4.25], "O25": [10.43, 8.75, 7.73], "O26": [4.67, 5.93, 2.3], "O27": [8.99, 6.41, 6.73], "O28": [6.18, 1.02, -0.25], "O29": [7.41, 1.8, 1.68], "O30": [6.36, 7.21, 7.3], "O31": [5.49, 0.22, 2.3], "O32": [6.04, 6.27, 0.26], "O33": [1.94, 3.55, 8.69], "O34": [9.99, 4.17, 8.03], "O35": [9.24, 3.93, 2.27], "O36": [2.39, 9.46, 6.8], "O37": [4.09, 9.04, 0.71], "O38": [6.7, 1.2, 4.71], "O39": [6.93, 7.88, 4.49], "O40": [4.21, 8.38, 3.57], "O41": [0.64, 4.02, 0.69], "O42": [9.15, 10.62, 1.08], "O43": [0.5, 9.16, -0.08], "O44": [4.7, 9.33, 8.39], "O45": [0.96, 0.86, 5.25], "O46": [6.14, 3.69, 0.49], "O47": [4.06, 6.75, 8.67], "O48": [0.84, 3.34, 3.15], "O49": [7.54, 2.78, 8.6], "O50": [1.65, 8.02, 4.74], "O51": [10.92, 3.38, 5.59], "O52": [9.26, 1.2, 6.61], "O53": [9.32, 6.59, 4.29], "O54": [0.67, 1.4, 7.9], "O55": [0.88, 6.72, 7.64], "O56": [3.35, 5.02, 0.09], "O57": [2.49, 0.24, 9.57], "O58": [-0.05, 6.53, 10.08], "O59": [3.41, 3.38, 2.35], "O60": [6.54, 8.3, 1.95], "O61": [11.32, 0.77, 2.28], "O62": [11.07, 1.51, 10.19], "O63": [7.11, 5.95, 2.95], "O64": [2.27, 8.2, 9.41], "O65": [4.89, 4.11, 8.3], "O66": [5.38, 5.88, 4.95], "O67": [2.07, 9.42, 2.02], "O68": [2.35, 6.92, 1.37], "O69": [2.64, 5.55, 3.83], "O70": [3.66, 2.33, 10.12], "O71": [8.97, 2.99, 10.47], "O72": [9.2, 0.17, 8.93], "O73": [9.46, 1.5, 3.8], "O74": [3.62, 7.45, 6.23], "O75": [7.02, 8.71, 9.83], "O76": [3.27, 2.56, 4.76], "O77": [5.43, 3.31, 5.74], "O78": [3.28, 1.29, 7.22], "O79": [8.42, 4.11, 4.71], "O80": [0.2, 5.95, 2.46], "O81": [8.19, 5.76, 9.53], "O82": [10.3, 8.76, 2.85], "O83": [5.84, 3.52, 2.98], "O84": [8.05, 9.89, 3.18], "O85": [5.15, 9.82, 5.7], "O86": [5.7, 1.45, 7.48], "O87": [7.44, 9.72, 7.21], "O88": [2.92, 5.02, 6.4], "O89": [0.59, 5.84, 5.43], "O90": [3.26, 0.96, 1.84], "Zr91": [4.24, 4.26, 4.19], "Zr92": [4.08, 6.97, 0.2], "Zr93": [8.42, 7.77, 2.87], "Zr94": [4.92, 5.83, 7.11], "Zr95": [7.63, 2.58, 3.56], "Zr96": [2.12, 1.52, 3.42], "Zr97": [1.18, 7.86, 2.78], "Zr98": [10.49, 2.47, 1.46], "Zr99": [7.51, 5.91, 5.24], "Zr100": [4.69, 1.32, 5.65], "Zr101": [6.97, 10.15, 1.22], "Zr102": [7.13, 9.82, 5.18], "Zr103": [10.48, 7.59, 5.98], "Zr104": [9.57, 2.16, 8.51], "Zr105": [4.47, 0.68, 8.89], "Zr106": [0.96, 4.65, 7.22], "Zr107": [4.93, 2.12, 1.46], "Zr108": [10.36, 4.63, 3.93], "Zr109": [2.13, 4.92, 1.82], "Zr110": [9.77, 5.38, 10.95], "Li111": [8.06, 3.52, 6.4]}}, "gap_in_hse06_ev": 5.45, "gap_in_r2scan_ev": 4.21, "levels": [{"charges": "+1/0", "above_valence_edge_in_hse06_ev": 4.8, "below_conduction_edge_in_hse06_ev": 0.64, "above_valence_edge_in_r2scan_ev": 4.02, "notes_on_hse06": ["Here the spin changes on the atoms beside the Li, and hardly on the Li itself."]}], "vertical_levels": [{"from_charge": "0", "to_charge": "+1", "above_valence_edge_in_hse06_ev": 3.56, "below_conduction_edge_in_hse06_ev": 1.89}], "states_in_hse06": [{"charge": "+1", "unpaired_electrons": 0, "lowest_of_the_charges_tried_at_fermi_levels": "below 4.80 eV", "formation_energy_in_r2scan_ev": -3.37, "correction_included_in_hse06_ev": 0.14, "bonds_of_the_added_Li": "O at 1.83, O at 2.04, O at 2.05, O at 2.19, O at 2.19 Å", "unpaired_electrons_tried_in_either_method": [0], "starts": {"HSE06": 2, "r²SCAN": 8}, "largest_force_ev_per_angstrom": 0.028, "relaxed_positions_of_atoms_that_moved_over_0.15_angstrom": {"Al8": [7.27, 7.23, 10.62], "Al12": [5.44, 7.01, 3.5], "Al14": [8.49, 5.37, 8.05], "O26": [4.59, 5.77, 2.42], "O30": [6.35, 7.14, 7.16], "O60": [6.85, 8.34, 1.6], "O75": [7.09, 8.7, 9.68], "O81": [8.09, 5.82, 9.66], "Zr99": [7.51, 6.03, 5.33], "Zr101": [7.06, 10.25, 1.13], "Li111": [8.87, 3.46, 6.32]}}, {"charge": "0", "unpaired_electrons": 1, "carriers": "on or beside the defect", "lowest_of_the_charges_tried_at_fermi_levels": "above 4.80 eV", "formation_energy_in_r2scan_ev": 0.65, "bonds_of_the_added_Li": "O at 1.83, O at 1.94, O at 2.00, O at 2.27, O at 2.39 Å", "atoms_with_most_spin": [{"atom": "Zr104", "spin": 0.66, "from_the_added_atom_angstrom": 2.7, "bonds": "O at 2.08, O at 2.09, O at 2.25, O at 2.29, O at 2.32, O at 2.32, O at 2.47 Å"}], "other_minima": [{"uncorrected_energy_over_this_in_hse06_ev": -0.12, "unpaired_electrons": 1, "carriers": "some trapped elsewhere in the film"}], "unpaired_electrons_tried_in_either_method": [1], "starts": {"HSE06": 2, "r²SCAN": 16}, "largest_force_ev_per_angstrom": 0.02, "relaxed_positions_of_atoms_that_moved_over_0.15_angstrom": {"Al8": [7.25, 7.25, 10.65], "Al12": [5.45, 7.01, 3.51], "Al14": [8.47, 5.42, 8.06], "O26": [4.58, 5.77, 2.45], "O32": [5.91, 6.34, 0.35], "O34": [9.87, 4.29, 7.98], "O50": [1.45, 7.91, 4.74], "O51": [10.78, 3.34, 5.63], "O60": [6.85, 8.34, 1.63], "O71": [8.99, 3.28, 10.53], "O77": [5.35, 3.38, 5.85], "O81": [8.07, 5.91, 9.65], "Zr99": [7.51, 6.02, 5.34], "Zr101": [7.06, 10.24, 1.11], "Li111": [8.99, 3.54, 6.36]}}]}